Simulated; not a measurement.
{"formula": "CeNi", "space_group": "Cmcm", "property": "a calculation that gave no result", "of": {"calculation": "magnetocrystalline anisotropy", "settings": {"functional": "r2SCAN", "self-consistent": false}}, "method": {"name": "magnetocrystalline anisotropy, for the crystal as relaxed in r²SCAN", "program": "dft"}, "notes": ["The remaining notes are on the crystal's structure and ground state.", "A real form can lie above another if it is made at high pressure or temperature. DFT can also misrank two forms, as r²SCAN puts rutile above anatase, and hcp Co above bcc.", "r²SCAN leaves the 4f electron of trivalent Ce at the Fermi level, which can make an insulator a metal. A partly filled 4f shell has several states in r²SCAN, and a calculation can end in one that is up to 0.1 eV per atom above the lowest.", "r²SCAN can give a metal moments that are too large, or that the real one lacks, and can choose the wrong order."], "structure": {"cell": {"a": 3.581, "b": 11.029, "c": 4.151}, "sites": [["Ce", "4c", 0, 0.1361, 0.25], ["Ni", "4c", 0, 0.4233, 0.25]], "relaxed_in": "r²SCAN", "starting_structure": "a calculated one from the Materials Project"}, "ground_state": {"method": "r²SCAN", "program": "dft", "energy_above_hull_meV_per_atom": 123, "magnetic_order": "ferromagnetic"}, "notes_on_the_results": {"notes": ["The anisotropy is not settled, since the spins' response to spin–orbit coupling could not be solved.", "The remaining notes are on the crystal's structure and ground state.", "The crystal lies 123 meV per atom above another structure of this formula, one from Alexandria in space group Fd-3m."]}, "run_times": {"this_calculation": ["r²SCAN single point with force-theorem magnetic anisotropy, stopped by an error (4 atoms, 675 k-points, spin-polarised): 39 s on 16 vCPUs (AMD EPYC)."]}}